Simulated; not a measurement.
{"formula": "CsMoO2F3", "space_group": "Imma", "property": "infrared spectrum", "method": {"name": "r²SCAN, from the harmonic vibrations at Γ and the Born charges", "program": "dft", "known_error": "In our tests of r²SCAN on 200 measured infrared and Raman lines of 41 crystals, half of the frequencies were within 1.6% and nine in ten within 7%, soft ones worst, but no intensity was compared with a measurement."}, "notes": ["By symmetry, the optical modes are 6Ag + 2B1g + 5B2g + 5B3g, seen in Raman spectra alone; 7B1u + 5B2u + 6B3u, seen in infrared spectra alone; and 3Au, seen in neither.", "Only a few kinds of bond are examined in naming a mode's motion, so it may also stretch others.", "The lines are at their harmonic, transverse frequencies, and a negative one is imaginary. Stability away from Γ wasn't calculated. Intensities are areas, averaged over directions and for a mole of the formula as it's written. A relative one has the largest as 100, and is null where symmetry forbids the line. Brackets give the direction of the field that is absorbed. Only the main shares of the kinetic energy are given.", "The remaining notes are on the crystal's structure and ground state.", "In a wide-gap oxide of Ti, V, Nb, Ta, Mo or W, the gap in r²SCAN is typically 0 to 15% below the measured edge of absorption, by our tests."], "caution": "Some of these results are doubtful; see the notes after them.", "values": {"infrared_active_lines": 18, "strongest_line_cm-1": null, "as_calculated_for_the_unstable_structure": {"strongest_line_cm-1": 939, "its_intensity_km_per_mol": 681, "total_intensity_km_per_mol": 2433, "highest_polar_longitudinal_frequency_cm-1": 1017, "lines": [{"frequency_cm-1": -36, "symmetry": "B2u (∥ b)", "relative_intensity": 0, "raman_active": false, "kinetic_energy": "F 83%"}, {"frequency_cm-1": -33, "symmetry": "B3u (∥ a)", "relative_intensity": 0, "raman_active": false, "kinetic_energy": "O 51%, F 45%"}, {"frequency_cm-1": 24, "symmetry": "B3g", "relative_intensity": null, "raman_active": true, "kinetic_energy": "Cs 71%"}, {"frequency_cm-1": 39, "symmetry": "Au", "relative_intensity": null, "raman_active": false, "kinetic_energy": "F 69%, O 31%"}, {"frequency_cm-1": 40, "symmetry": "B2u (∥ b)", "relative_intensity": 5, "raman_active": false, "kinetic_energy": "Cs 55%, Mo 18%, O 16%"}, {"frequency_cm-1": 45, "symmetry": "B3g", "relative_intensity": null, "raman_active": true, "kinetic_energy": "Mo 29%, Cs 28%, O 24%"}, {"frequency_cm-1": 58, "symmetry": "B2g", "relative_intensity": null, "raman_active": true, "kinetic_energy": "Cs 96%"}, {"frequency_cm-1": 66, "symmetry": "Ag", "relative_intensity": null, "raman_active": true, "kinetic_energy": "Cs 97%"}, {"frequency_cm-1": 72, "symmetry": "B3u (∥ a)", "relative_intensity": 7, "raman_active": false, "kinetic_energy": "Cs 55%, F 24%, Mo 16%"}, {"frequency_cm-1": 73, "symmetry": "B1u (∥ c)", "relative_intensity": 4, "raman_active": false, "kinetic_energy": "Cs 58%, Mo 22%"}, {"frequency_cm-1": 75, "symmetry": "B1g", "relative_intensity": null, "raman_active": true, "kinetic_energy": "O 63%, F 37%", "motion": "turns MoO₂ groups"}, {"frequency_cm-1": 104, "symmetry": "B2g", "relative_intensity": null, "raman_active": true, "kinetic_energy": "O 52%, Mo 40%", "motion": "shifts MoO₂ groups"}, {"frequency_cm-1": 150, "symmetry": "Ag", "relative_intensity": null, "raman_active": true, "kinetic_energy": "Mo 44%, F 41%", "motion": "shifts MoO₂ groups"}, {"frequency_cm-1": 154, "symmetry": "B2g", "relative_intensity": null, "raman_active": true, "kinetic_energy": "F 49%, O 40%"}, {"frequency_cm-1": 158, "symmetry": "B3u (∥ a)", "relative_intensity": 19, "raman_active": false, "kinetic_energy": "F 41%, O 36%, Mo 20%"}, {"frequency_cm-1": 167, "symmetry": "Au", "relative_intensity": null, "raman_active": false, "kinetic_energy": "O 51%, F 49%"}, {"frequency_cm-1": 177, "symmetry": "B3g", "relative_intensity": null, "raman_active": true, "kinetic_energy": "F 74%, Mo 23%"}, {"frequency_cm-1": 184, "symmetry": "B1u (∥ c)", "relative_intensity": 3, "raman_active": false, "kinetic_energy": "F 95%"}, {"frequency_cm-1": 205, "symmetry": "B3u (∥ a)", "relative_intensity": 17, "raman_active": false, "kinetic_energy": "F 82%"}, {"frequency_cm-1": 253, "symmetry": "Ag", "relative_intensity": null, "raman_active": true, "kinetic_energy": "F 61%, Mo 22%, O 17%"}, {"frequency_cm-1": 262, "symmetry": "B1g", "relative_intensity": null, "raman_active": true, "kinetic_energy": "F 63%, O 37%"}, {"frequency_cm-1": 277, "symmetry": "B1u (∥ c)", "relative_intensity": 7, "raman_active": false, "kinetic_energy": "F 79%, Mo 19%"}, {"frequency_cm-1": 282, "symmetry": "B2g", "relative_intensity": null, "raman_active": true, "kinetic_energy": "F 45%, Mo 29%, O 26%"}, {"frequency_cm-1": 283, "symmetry": "B2u (∥ b)", "relative_intensity": 11, "raman_active": false, "kinetic_energy": "O 45%, F 29%, Mo 26%", "motion": "turns MoO₂ groups"}, {"frequency_cm-1": 300, "symmetry": "B2u (∥ b)", "relative_intensity": 0, "raman_active": false, "kinetic_energy": "F 86%"}, {"frequency_cm-1": 303, "symmetry": "B3g", "relative_intensity": null, "raman_active": true, "kinetic_energy": "O 61%, F 25%", "motion": "turns MoO₂ groups"}, {"frequency_cm-1": 308, "symmetry": "Au", "relative_intensity": null, "raman_active": false, "kinetic_energy": "F 81%, O 19%"}, {"frequency_cm-1": 391, "symmetry": "B1u (∥ c)", "relative_intensity": 8, "raman_active": false, "kinetic_energy": "O 82%", "motion": "bends MoO₂ groups"}, {"frequency_cm-1": 404, "symmetry": "Ag", "relative_intensity": null, "raman_active": true, "kinetic_energy": "O 80%, Mo 15%", "motion": "bends MoO₂ groups"}, {"frequency_cm-1": 410, "symmetry": "B3u (∥ a)", "relative_intensity": 15, "raman_active": false, "kinetic_energy": "F 89%", "motion": "stretches Mo–F"}, {"frequency_cm-1": 448, "symmetry": "B1u (∥ c)", "relative_intensity": 20, "raman_active": false, "kinetic_energy": "F 94%", "motion": "stretches Mo–F"}, {"frequency_cm-1": 572, "symmetry": "B3g", "relative_intensity": null, "raman_active": true, "kinetic_energy": "F 74%, Mo 26%", "motion": "stretches Mo–F"}, {"frequency_cm-1": 578, "symmetry": "B2u (∥ b)", "relative_intensity": 77, "raman_active": false, "kinetic_energy": "F 73%, Mo 27%", "motion": "stretches Mo–F"}, {"frequency_cm-1": 596, "symmetry": "Ag", "relative_intensity": null, "raman_active": true, "kinetic_energy": "F 93%", "motion": "stretches Mo–F"}, {"frequency_cm-1": 605, "symmetry": "B1u (∥ c)", "relative_intensity": 25, "raman_active": false, "kinetic_energy": "F 92%", "motion": "stretches Mo–F"}, {"frequency_cm-1": 937, "symmetry": "B2g", "relative_intensity": null, "raman_active": true, "kinetic_energy": "O 81%, Mo 19%", "motion": "stretches Mo–O antisymmetrically"}, {"frequency_cm-1": 939, "symmetry": "B3u (∥ a)", "relative_intensity": 100, "raman_active": false, "kinetic_energy": "O 83%, Mo 17%", "motion": "stretches Mo–O antisymmetrically"}, {"frequency_cm-1": 994, "symmetry": "B1u (∥ c)", "relative_intensity": 40, "raman_active": false, "kinetic_energy": "O 90%", "motion": "stretches Mo–O symmetrically"}, {"frequency_cm-1": 1010, "symmetry": "Ag", "relative_intensity": null, "raman_active": true, "kinetic_energy": "O 88%", "motion": "stretches Mo–O symmetrically"}]}}, "structure": {"cell": {"a": 5.615, "b": 6.411, "c": 14.268}, "sites": [["Cs", "4e", 0, 0.25, 0.6299], ["Mo", "4e", 0, 0.25, 0.135], ["O", "8i", 0.2355, 0.25, 0.0605], ["F", "4c", 0.25, 0.25, 0.25], ["F", "8h", 0, 0.0394, 0.8333]], "relaxed_in": "r²SCAN", "starting_structure": "a measured one from the Crystallography Open Database"}, "ground_state": {"method": "r²SCAN", "program": "dft", "energy_above_hull_meV_per_atom": 0, "magnetic_order": "none"}, "notes_on_the_results": {"notes": ["No line or strength counts as a value, since the structure is unstable.", "The Born charges, as means over directions and each element's atoms, are 1.42 for Cs, 4.53 for Mo, −1.23 for O and −1.16 for F. A line's dipole needn't follow from the mean Born charges, since their principal values run from −2.43 to −0.60 for O and from −2.94 to −0.56 for F.", "An imaginary frequency means that in r²SCAN the crystal would distort along that vibration. Moving the atoms along the vibration at 36i cm⁻¹ would lower the space group to Ima2."]}, "run_times": {"this_property": ["r²SCAN DFPT Γ-point phonons, permittivity and Born charges with their ground state (14 atoms, 32 k-points, further k-points of its own for the field's response): 26 s on 16 vCPUs (Intel Xeon)."]}}